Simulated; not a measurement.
{"formula": "AcCd5", "space_group": "P6/mmm", "property": "plasma frequency and Fermi velocity", "method": {"name": "r²SCAN", "program": "The DFT code and BoltzTraP2 26.3.1", "known_error": "In our tests on 28 metals, its plasma frequencies missed the measured ones by 13% in the median and were mostly too high, most of all in the magnets Fe and FeSn, at 1.7 and 2.6 times the measured."}, "notes": ["BoltzTraP2 interpolated the bands from 270 irreducible k-points. The sums over the Fermi surface are at 300 K, without spin–orbit coupling. The plasma frequency is Drude's, unscreened. All electrons are taken to have one mean free path λ, which isn't calculated. Correlations that make electrons heavier are left out."], "values": {"plasma_frequency_eV": 4.3, "rms_fermi_velocity_1e5_m_per_s": 7.0, "resistivity_times_mean_free_path_1e-16_ohm_m2": 19.7, "lowest_plasma_frequency_eV": 4.01, "highest_plasma_frequency_eV": 4.82, "resistivity_times_mean_free_path_along_best_axis_1e-16_ohm_m2": 16.4, "resistivity_times_mean_free_path_along_worst_axis_1e-16_ohm_m2": 21.9}, "structure": {"cell": {"a": 6.05, "c": 4.764}, "sites": [["Ac", "1a", 0, 0, 0], ["Cd", "2c", "1/3", "2/3", 0], ["Cd", "3g", 0.5, 0, 0.5]], "relaxed_in": "r²SCAN", "starting_structure": "a calculated one from the Open Quantum Materials Database"}, "ground_state": {"method": "r²SCAN", "program": "dft", "energy_above_hull_meV_per_atom": 12, "magnetic_order": "none"}, "notes_on_the_results": {"notes": ["The plasma frequency is 4.01 eV in the ab plane and 4.82 along c, with a root mean square of 4.30. On their own k-mesh, these sums have 0.36 states per eV and atom at the Fermi level.", "The resistivity times λ is 21.9 × 10⁻¹⁶ Ω m² in the ab plane and 16.4 along c, with a harmonic mean of 19.7.", "The remaining notes are on the crystal's structure and ground state.", "The crystal's relaxation began in space group P-62m with 6 atoms in the primitive cell, and ended within 0.03 Å of the higher symmetry of space group P6/mmm."]}, "run_times": {"this_property": ["r²SCAN single point with band energies, 2 runs (6 atoms, 392 k-points): 18 s (bands at 60 k-points) and 31 s (bands at 128 k-points) on 4 vCPUs (AMD EPYC).", "r²SCAN single point with band energies, 3 runs (6 atoms, 392 k-points): from 15 s (bands at 320 k-points) to 38 s (bands at 270 k-points) on 16 vCPUs, summing to 89 s.", "BoltzTraP2, band interpolation and Boltzmann transport, 3 runs (6 atoms): from 9 s (6 bands, 60 irreducible k-points) to 14 s (7 bands, 270 irreducible k-points) on 4 vCPUs (Intel Xeon), summing to 36 s.", "Together these used 29 vCPU-minutes."]}}